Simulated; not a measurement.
{"formula": "Rb5AuO", "space_group": "C2/c", "property": "plasma frequency and Fermi velocity", "method": {"name": "r²SCAN", "program": "The DFT code and BoltzTraP2 26.3.1", "known_error": "In our tests on 28 metals, its plasma frequencies missed the measured ones by 13% in the median and were mostly too high, most of all in the magnets Fe and FeSn, at 1.7 and 2.6 times the measured."}, "notes": ["BoltzTraP2 interpolated the bands from 690 irreducible k-points. The sums over the Fermi surface are at 300 K, without spin–orbit coupling. The plasma frequency is Drude's, unscreened. All electrons are taken to have one mean free path λ, which isn't calculated. Correlations that make electrons heavier are left out."], "structure": {"cell": {"a": 13.914, "b": 9.408, "c": 11.283, "beta": 114.48}, "sites": [["Rb", "4e", 0, 0.0617, 0.25], ["Rb", "8f", 0.0166, 0.2848, 0.9715], ["Rb", "8f", 0.2182, 0.0227, 0.613], ["Au", "4e", 0, 0.4346, 0.25], ["O", "4a", 0, 0, 0]], "relaxed_in": "r²SCAN", "starting_structure": "a calculated one from the Alexandria database"}, "values": {"plasma_frequency_eV": 1.34, "rms_fermi_velocity_1e5_m_per_s": 2.96, "resistivity_times_mean_free_path_1e-16_ohm_m2": 85.5, "lowest_plasma_frequency_eV": 1.15, "highest_plasma_frequency_eV": 1.47, "resistivity_times_mean_free_path_along_best_axis_1e-16_ohm_m2": 73.7, "resistivity_times_mean_free_path_along_worst_axis_1e-16_ohm_m2": 109}, "ground_state": {"method": "r²SCAN", "program": "dft", "energy_above_hull_meV_per_atom": 27, "magnetic_order": "none"}, "notes_on_the_results": {"notes": ["The plasma frequency is 1.47 eV at 11° from c, 1.36 along b and 1.15 at 11° from the normal to the bc plane, with a root mean square of 1.34. On their own k-mesh, these sums have 0.38 states per eV and atom at the Fermi level.", "The resistivity times λ is 73.7 × 10⁻¹⁶ Ω m² at 9° from the normal to the ab plane, 81.1 along b and 109 at 9° from a, with a harmonic mean of 85.5."]}, "run_times": {"this_property": ["r²SCAN single point with band energies, 7 runs (14 atoms, 75 k-points): from 7 s (bands at 42 k-points) to 52 s (bands at 320 k-points) on 16 vCPUs, summing to 4.2 min.", "BoltzTraP2, band interpolation and Boltzmann transport, 4 runs (14 atoms, 5 bands): from 2 s (42 irreducible k-points) to 5 s (690 irreducible k-points) on 4 vCPUs (Intel Xeon), summing to 11 s.", "Together these used 67 vCPU-minutes."]}}